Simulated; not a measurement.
{"series": "Capture at the levels of Ge_Ga–O_N in wurtzite GaN", "what_changes": "the charge", "about": "These values are gathered from the members' own records, and the series may have further members that aren't given here. A pair of members is compared in the methods that have both. The methods disagree on it if two put it in opposite orders, each by more than any stated margin, and it's otherwise too close to tell if one is within that margin. Signs are counted likewise. A percentage is null where the mean size is within the margin. Agreement between methods doesn't show that they're right.", "quantities": [{"quantity": "the level above the valence band, in eV", "methods_and_checks": ["DFT, in supercells of 120 to 224 sites, with the screened hybrid HSE06, r²SCAN with 1/ε∞ of exact exchange (DD-r²SCAN), the middle-range hybrid HISS and plain r²SCAN. Each has its own band edges and its own curves, along the line between the two charges' minima. A small v is a vacancy. HSE06's levels passed their lab check, missing 55 measured ones, mostly in Si, Ge and GaN, by 0.13 eV on average (10% of the gap), while HISS's and r²SCAN's failed it. HSE06's differences within a host missed by 0.14 eV, nearly their own mean size, its only three in oxides were about 0.4 eV too shallow, and no gate oxide or silicon nitride was checked."], "members": [{"member": "(+2/+1)", "note": "+1 is never the stable charge. Its own record has further notes.", "HSE06": 2.87, "DD-r²SCAN": 3.02, "HISS": 3.3, "r²SCAN": 2.21}, {"member": "(+1/0)", "note": "+1 is never the stable charge. Its own record has further notes.", "HSE06": 2.38, "DD-r²SCAN": 2.66, "HISS": 2.82, "r²SCAN": 1.85}], "agreement": {"margin": 0.03, "all methods": {"on_each_member's_sign": {"disagree": 0}, "on_each_pair's_order": {"disagree": 0}}, "DD-r²SCAN against HSE06": {"on_each_member's_sign": {"disagree": 0}, "on_each_pair's_order": {"disagree": 0}, "mean_difference": 0.215, "mean_absolute_difference_as_percent_of_the_mean_size": 8.2, "mean_absolute_difference_in_changes_between_members_as_percent_of_their_mean_size": 26.5}, "HISS against HSE06": {"on_each_member's_sign": {"disagree": 0}, "on_each_pair's_order": {"disagree": 0}, "mean_difference": 0.435, "mean_absolute_difference_as_percent_of_the_mean_size": 16.6}, "r²SCAN against HSE06": {"on_each_member's_sign": {"disagree": 0}, "on_each_pair's_order": {"disagree": 0}, "mean_difference": -0.595, "mean_absolute_difference_as_percent_of_the_mean_size": 22.7, "mean_absolute_difference_in_changes_between_members_as_percent_of_their_mean_size": 26.5}}}, {"quantity": "the mean of the two charges' relaxation energies, in eV", "methods_and_checks": ["DFT, in supercells of 120 to 224 sites, with the screened hybrid HSE06, r²SCAN with 1/ε∞ of exact exchange (DD-r²SCAN), the middle-range hybrid HISS and plain r²SCAN. Each has its own band edges and its own curves, along the line between the two charges' minima. A small v is a vacancy. These missed their lab check: 20 in HSE06, mostly in GaN, were too large by 0.17 eV on average (53% of their mean), as an offset and not a factor, though changes within a host were good to 28%."], "members": [{"member": "(+2/+1)", "note": "+1 is never the stable charge. Its own record has further notes. HSE06's, DD-r²SCAN's, HISS's and r²SCAN's rest on an extended curve.", "HISS": 1.63}, {"member": "(+1/0)", "note": "+1 is never the stable charge. Its own record has further notes.", "DD-r²SCAN": 1.02, "HISS": 1.11, "r²SCAN": 0.9}]}, {"quantity": "the classical barrier to capturing an electron, in eV, where the level is in the gap and the curves give one under 2.5", "methods_and_checks": ["DFT, in supercells of 120 to 224 sites, with the screened hybrid HSE06, r²SCAN with 1/ε∞ of exact exchange (DD-r²SCAN), the middle-range hybrid HISS and plain r²SCAN. Each has its own band edges and its own curves, along the line between the two charges' minima. A small v is a vacancy. These missed their lab check: half of 16 in HSE06 were 0.12 to 2.3 eV where the measured activation energy is under 0.09, so a high one doesn't show that the real capture is slow."], "members": [{"member": "(+2/+1)", "note": "+1 is never the stable charge. Its own record has further notes. HSE06's, DD-r²SCAN's, HISS's and r²SCAN's rest on an extended curve.", "DD-r²SCAN": 0.08}, {"member": "(+1/0)", "note": "+1 is never the stable charge. Its own record has further notes. DD-r²SCAN's and HISS's rest on an extended curve.", "HSE06": 0.01, "DD-r²SCAN": 0.0, "HISS": 0.01, "r²SCAN": 0.04}]}, {"quantity": "the classical barrier to capturing a hole, in eV, where the level is in the gap and the curves give one under 2.5", "methods_and_checks": ["DFT, in supercells of 120 to 224 sites, with the screened hybrid HSE06, r²SCAN with 1/ε∞ of exact exchange (DD-r²SCAN), the middle-range hybrid HISS and plain r²SCAN. Each has its own band edges and its own curves, along the line between the two charges' minima. A small v is a vacancy. These missed their lab check: half of 16 in HSE06 were 0.12 to 2.3 eV where the measured activation energy is under 0.09, so a high one doesn't show that the real capture is slow."], "members": [{"member": "(+2/+1)", "note": "+1 is never the stable charge. Its own record has further notes."}, {"member": "(+1/0)", "note": "+1 is never the stable charge. Its own record has further notes. r²SCAN's rests on an extended curve."}]}]}